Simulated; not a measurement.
{"formula": "Ag2ZnSiS4", "space_group": "Pc", "property": "point defect", "of": {"defect": "F on S's site", "site": ["S", "2a", 0.8166, 0.3406, 0.7188]}, "method": {"name": "HSE06 supercell at one k-point, with the atoms held where r²SCAN left them after a search in PBEsol, and corrected for its size", "program": "VASP 6.6.1, with our DFT code for the band gap and the permittivities, and pydefect 0.10.1 for the correction", "known_error": "Twenty donors' levels were 0.13 eV from measured ones on average, but the eight deeper than 0.1 eV were 0.3 off and the worst 1.2."}, "notes": ["Only the nearest neighbours are listed, so longer bonds may be left out.", "The remaining notes are on the crystal's structure and ground state.", "r²SCAN puts Cu's and Ag's filled d levels too high, so such a compound's gap is typically 0.6 to 1.1 eV too narrow, and can close."], "caution": "Some of these results are doubtful; see the notes after them.", "structure": {"cell": {"a": 6.427, "b": 6.553, "c": 10.163, "beta": 128.8}, "sites": [["Ag", "2a", 0, 0.1536, 0], ["Ag", "2a", 0.234, 0.3205, 0.7475], ["Zn", "2a", 0.7418, 0.3142, 0.242], ["Si", "2a", 0.4979, 0.184, 0.4951], ["S", "2a", 0.1529, 0.1994, 0.4816], ["S", "2a", 0.4096, 0.3156, 0.2733], ["S", "2a", 0.6124, 0.1265, 0.0075], ["S", "2a", 0.8166, 0.3406, 0.7188]], "relaxed_in": "r²SCAN", "starting_structure": "a calculated one from the Materials Project"}, "values": {"host_band_gap_eV": 2.95, "stable_charges": [1, -1], "transition_levels": [{"charges": "+1/-1", "above_valence_band_eV": 2.54, "below_conduction_band_eV": 0.41}]}, "ground_state": {"method": "r²SCAN", "program": "our DFT code", "energy_above_hull_meV_per_atom": 0, "magnetic_order": "none"}, "notes_on_the_results": {"notes": ["Charges from +1 to −1 were calculated, in a supercell of 64 atoms whose images lie 12.1 Å apart. There, at one mean-value k-point, away from Γ, VASP relaxed twelve defect structures with PBEsol, and then, with r²SCAN, the best at each charge that the defect held. A relaxation stops, often at its first step in the second functional, once it is predicted to gain under 4 meV more in the first or 8 meV in the second, and that gain is counted. One that runs out of steps may have up to 50 meV left. The size correction (after Kumagai and Oba) uses a static permittivity of 8.5 to 8.7 by axis. Of three sites it is on the one that is lowest at a charge of +1, by 0.19 and 0.39 eV in PBEsol. Its other charges were started only there, and on another site its levels may differ. Of the four sites that S has, only three were calculated.", "VASP then ran HSE06 on three of the defect's structures and on the perfect cell, with the atoms held. Those are the states that were stable in r²SCAN or might become so, and the hybrid hasn't tested any other charge. The valence-band top is the perfect cell's highest level, moved by r²SCAN's step from its k-point to the true top, and the gap of 3.0 eV is HSE06's by our DFT code.", "As the Fermi level rises through the gap, the defect's charge goes from +1 to −1. (+1/−1) lies 2.54 eV above the valence-band top and 0.41 eV below the conduction-band bottom. It takes more than one electron at once (negative U), and there the charge 0 lies 0.29 eV higher.", "Counting from the valence-band top, the study from r²SCAN's energies, in the same gap, has (+1/−1) at 2.38 eV.", "At a charge of +1, it has 1 Si at 1.61 Å, where S had 1 Si at 2.14 Å, 1 Zn at 2.36 Å and 2 Ag at 2.51 to 2.61 Å, and lies 0.6 Å off the site, and 2 Ag atoms have moved 0.7 Å away from the defect's site. At a charge of −1, it has 1 Zn at 1.90 Å and 2 Ag at 2.42 to 2.53 Å, where S had 1 Si at 2.14 Å, 1 Zn at 2.36 Å and 2 Ag at 2.51 to 2.61 Å, and lies 1.2 Å off the site, and one Ag atom has moved 1.3 Å towards the defect's site.", "HSE06 often makes so wide a gap too narrow, by a few tenths of an eV or, in the widest, by over 2 eV, so levels may lie further from one edge or both than is given, and one just inside the true gap may be missed."]}, "run_times": {"this_property": ["Our DFT code, r²SCAN single point (16 atoms, 36 k-points): 14 s on 4 vCPUs (AMD EPYC).", "Our DFT code, HSE06 single point with band energies (16 atoms, 36 k-points, bands at 1 k-point): 2.1 min on 16 vCPUs (AMD EPYC).", "Our DFT code, r²SCAN single point with band energies (16 atoms, 60 k-points, bands at 4 k-points): 22 s on 4 vCPUs (AMD EPYC).", "Our DFT code, r²SCAN DFPT Γ-point phonons, permittivity and Born charges with their ground state (16 atoms, 48 k-points, further k-points of its own for the field's response): 1.8 min on 16 vCPUs (AMD EPYC).", "pydefect, finite-size charge corrections, 16 runs: 2 to 3 s each on 4 vCPUs (AMD EPYC), summing to 37 s.", "Its runs, timed or not, include those on the perfect crystal, and the semilocal search for the defect's structures."]}}